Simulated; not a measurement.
{"formula": "ZnCo4S8", "space_group": "F-43m", "property": "electric field gradients and quadrupole couplings", "method": {"name": "r²SCAN", "program": "dft", "known_error": "In our tests on 74 crystals, 83 quadrupole couplings of various elements lay typically 10% from the measured ones, and within 25% four times in five, though small ones can be far off."}, "notes": ["The gradients are for atoms at rest. Vzz is the tensor's principal value of largest size. A coupling is the size of eQVzz/h, for the isotope's tabulated quadrupole moment Q (Stone, IAEA, INDC(NDS)-0833, 2021). A site's number counts its element's sites in the structure's order."], "caution": "Some of these results are doubtful; see the notes after them.", "structure": {"cell": {"a": 9.476}, "sites": [["Zn", "4a", 0, 0, 0], ["Co", "16e", 0.3776, 0.3776, 0.3776], ["S", "16e", 0.1389, 0.1389, 0.1389], ["S", "16e", 0.6122, 0.6122, 0.6122]], "relaxed_in": "r²SCAN", "starting_structure": "a calculated one from the Alexandria database"}, "values": {"sites": {"Zn": {"Vzz_1e21_V_per_m2": 0.0}, "Co": {"Vzz_1e21_V_per_m2": -1.7, "asymmetry": 0.0, "Vzz_axis": "along ⟨111⟩", "isotope": "59Co", "quadrupole_coupling_size_MHz": 17.2, "highest_NQR_line_MHz": 3.69}, "S1": {"Vzz_1e21_V_per_m2": 1.51, "asymmetry": 0.0, "isotope": "33S", "quadrupole_coupling_size_MHz": 2.54, "highest_NQR_line_MHz": 1.27}, "S2": {"Vzz_1e21_V_per_m2": -2.42, "asymmetry": 0.0, "isotope": "33S", "quadrupole_coupling_size_MHz": 4.06, "highest_NQR_line_MHz": 2.03}}}, "ground_state": {"method": "r²SCAN", "program": "dft", "energy_above_hull_meV_per_atom": 81, "magnetic_order": "none"}, "notes_on_the_results": {"notes": ["Among the atoms of Co, Vzz lies along 4 different directions.", "By Löwdin's projections, Co's d orbitals hold 7.74 electrons, and dxy + dx²−y² − (dxz + dyz)/2 − dz² is −0.01, with z along the axis of Vzz. These counts move charge from anions to cations, so they compare only between sites with like neighbours, and to about 0.03 electron. A positive imbalance makes Vzz more positive, but uneven p orbitals, which aren't counted, often outweigh it.", "At S1 and S2, a coarser mesh of k-points may change the gradient by up to a quarter, or by 0.04 × 10²¹ V/m² where it is small."]}, "run_times": {"this_property": ["r²SCAN single point with electric field gradients, 2 runs (13 atoms): 21 s (432 k-points) and 37 s (1,024 k-points) on 4 vCPUs (Intel Xeon).", "r²SCAN single point (13 atoms, 432 k-points): 25 s on 4 vCPUs (Intel Xeon).", "Together these used 5.5 vCPU-minutes."]}}